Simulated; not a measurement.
{"formula": "SrPt3Si2", "space_group": "P6_3/mmc", "property": "relaxed structure and formation energy", "method": {"name": "r²SCAN", "program": "our DFT code", "known_error": "On alloys and other crystals with few anions or none in our tests, it missed measured formation enthalpies by 0.05 eV per atom and volumes by 1.5% on average. Its competing phases and elements may have used any of our builds. Put on one zero, their energies agreed within 0.13 meV per atom in nine of ten, but about one magnetic run in fifty ended in another state."}, "notes": ["A learned potential took the relaxation's first steps, and DFT finished it. No distortion of lower symmetry was looked for, except any that an order of spins or orbitals brings, so the crystal may be unstable against one.", "The values with spin–orbit coupling rest on a further run, with no atom moved. All the others leave it out. In our tests on six compounds, our DFT code and VASP differed by 0.01 eV per atom on average in the coupling's effect on the formation energy.", "The hull is built from a list of measured and predicted phases of these elements, in the same method. Most of those were relaxed by a learned potential and then loosely by DFT, which in a few left the potential's cell as it was.", "In our tests the cohesive energies of 22 transition metals missed by 0.4 eV per atom on average, and a compound carries its elements' errors in proportion.", "The states at the Fermi level are averaged over about 0.1 eV.", "A label such as Pt1 counts that element's sites, in the structure's order.", "The formation energy is relative to fcc Sr (ferromagnetic in r²SCAN, unlike the real metal; the moments lower that metal by about 8 meV per Sr atom), fcc Pt and diamond Si."], "values": {"formation_energy_eV_per_atom": -0.883, "energy_above_hull_meV_per_atom": 77, "cohesive_energy_eV_per_atom": 5.58, "band_gap_eV": 0.0, "states_at_fermi_level_per_eV_per_atom": 0.39, "unenhanced_sommerfeld_coefficient_mJ_per_K2_per_mol_of_atoms": 0.91, "density_g_per_cm3": 10.87, "volume_Å3_per_atom": 18.57, "magnetic_order": "none", "formation_energy_with_spin_orbit_eV_per_atom": -0.855, "band_gap_with_spin_orbit_eV": 0.0, "states_at_fermi_level_with_spin_orbit_per_eV_per_atom": 0.41, "dimensions_of_bonding": 3, "is_polar": false, "nearest_neighbours_Å": {"Pt–Si": 2.42, "Sr–Pt": 3.34}, "neighbours": {"Sr": "8 Pt (6 at 3.34 and 2 at 3.66 Å) and 6 Si at 3.41 Å", "Pt1": "6 Si at 2.73 Å, 6 Pt at 2.78 Å and 2 Sr at 3.66 Å", "Pt2": "4 Si (3 at 2.42 and 1 at 2.62 Å), 3 Pt at 2.78 Å and 3 Sr at 3.34 Å", "Si": "7 Pt (3 at 2.42, 1 at 2.62 and 3 at 2.73 Å) and 3 Sr at 3.41 Å"}, "shortest_distances_of_other_pairs_Å": {"Si–Si": 3.5}, "lowest_mixture_of_other_formulas": [{"formula": "Sr2Pt7Si4", "space_group": "Pnma", "share_of_atoms": 0.722, "formation_energy_eV_per_atom": -0.942, "structure_is_by_analogy": true}, {"formula": "SrPt2Si2", "space_group": "C2/c", "share_of_atoms": 0.278, "formation_energy_eV_per_atom": -1.004, "structure_is_from": "our own calculations"}], "energy_above_that_mixture_meV_per_atom": 77}, "structure": {"cell": {"a": 4.19, "c": 14.657}, "sites": [["Sr", "2b", 0, 0, 0.25], ["Pt", "2a", 0, 0, 0], ["Pt", "4f", "1/3", "2/3", 0.0929], ["Si", "4f", "1/3", "2/3", 0.5862]], "relaxed_in": "r²SCAN", "before_relaxation": {"source": "a calculated one from the Alexandria database", "space_group": "P6_3/mmc", "cell": {"a": 4.22, "c": 14.689}, "sites": [["Sr", "2b", 0, 0, 0.25], ["Pt", "2a", 0, 0, 0], ["Pt", "4f", "1/3", "2/3", 0.0939], ["Si", "4f", "1/3", "2/3", 0.5872]]}}, "notes_on_the_results": {"notes": ["Another structure of this formula, one from Alexandria in space group P6/mmm, lies 10 meV per atom below the crystal. That structure has a formation energy of −0.892 eV per atom and 17.6 Å³ per atom, and is listed with 6 atoms in its primitive cell. On its own mesh of k-points, that structure's gap is zero in r²SCAN.", "No lower state came from starting with parallel spins."]}, "run_times": {"relaxation_and_ground_state": ["The learned potential PET-MAD, first guess at the structure, which DFT may not use (12 atoms): 12 s on 4 vCPUs (AMD EPYC).", "Our DFT code, r²SCAN single point, 5 runs (12 atoms): from 7 s (243 k-points, light settings) to 18 s (72 k-points, spin-polarised) on 4 vCPUs (Intel Xeon), summing to 64 s.", "Our DFT code, r²SCAN relaxation (12 atoms, 243 k-points, 6 steps): 5 s on 16 vCPUs (AMD EPYC).", "Our DFT code, r²SCAN single point with band energies (12 atoms, 300 k-points, bands at 108 k-points): 10 s on 16 vCPUs (Intel Xeon).", "Our DFT code, r²SCAN single point with density of states (12 atoms, 98 k-points, 784-point k-mesh for the density of states): 40 s on 4 vCPUs (Intel Xeon).", "Our DFT code, r²SCAN+SOC single point with density of states (12 atoms, 98 k-points, 784-point k-mesh for the density of states): 11 s on 16 vCPUs (AMD EPYC).", "Together these used 15 vCPU-minutes."]}}